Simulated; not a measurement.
{"formula": "YMn3Al4O12", "space_group": "Im-3", "property": "vacancy", "of": {"defect": "O vacancy", "charge": 0}, "method": {"name": "r²SCAN+U (U = 1.7 eV on Mn) supercell, relaxed in a fixed cell", "program": "dft", "known_error": ""}, "notes": ["It is in an antiferromagnetic supercell of 80 atoms that repeats every 10.1 Å.", "With a U, the energy of elemental O has a shift that is fitted to measured formation enthalpies.", "In the compound the chemical potential of O is at most its element's, and wherever it is lower, the vacancy costs less by as much.", "Only the neutral defect was calculated, though in a crystal with a gap a charged one may cost less.", "The remaining notes are on the crystal's structure and ground state.", "In our tests on oxides, the gap in r²SCAN with a U missed measured ones by 0.5 eV on average, and was about as often too wide as too narrow.", "r²SCAN+U can choose the wrong magnetic order, or give one to a crystal that really has none."], "values": {"formation_energy_with_its_atom_put_in_its_element_eV": 5.12, "element_as": "O₂'s fitted energy", "change_of_net_moment_muB": 0.0}, "structure": {"cell": {"a": 7.174}, "sites": [["Y", "2a", 0, 0, 0], ["Mn", "6b", 0, 0.5, 0.5], ["Al", "8c", 0.25, 0.25, 0.25], ["O", "24g", 0, 0.181, 0.3021]], "relaxed_in": "r²SCAN+U (U = 1.7 eV on Mn)", "starting_structure": "a calculated one from the Open Quantum Materials Database"}, "ground_state": {"method": "r²SCAN+U", "program": "dft", "energy_above_hull_meV_per_atom": 3, "magnetic_order": "antiferromagnetic"}, "notes_on_the_results": {"notes": ["Relaxing moves the nearest atoms: 2 Al by 0.26 Å outwards; 1 Mn by 0.02 Å inwards.", "The crystal's gap in r²SCAN+U is 2.98 eV, and the vacancy leaves 1.0 electrons in it, about 0.5 eV above the valence band, and 1.0 electrons in it, about 1.2 eV above the valence band, and 1.0 electrons in it, about 2.4 eV above the valence band. Its empty levels lie down to about 0.1 eV under the conduction band, and further filled levels lie up to about 0.2 eV above the valence band.", "Taken as a simple anion's, the vacancy frees two electrons. A U can hold them on single atoms, so relaxations were started with them on chosen atoms, and with none chosen. In the lowest, they go mainly to 1 Mn at 1.9 Å and 1 Mn at 2.7 Å from the empty site. The moment within those atoms' spheres is 3.9 to 4.1 μB, against 3.4 in the crystal. Of the three starts, two ended in that state. The start with none chosen ended with them partly on 1 Mn at 1.9 Å and 2 Mn at 4.1 Å, 0.10 eV higher. Other placements may be lower.", "A learned potential (PET-OMat) gave DFT its first guess, and found no other low minimum by pushing the atoms around this vacancy."]}, "run_times": {"this_property": ["The learned potential PET-OMat, relaxations of a supercell with a vacancy (79 atoms, 1 defect position): 37 s on 16 vCPUs (AMD EPYC).", "r²SCAN+U relaxation in a fixed cell, 4 runs (2×2×2 k-mesh, spin-polarised): from 42 s (80 atoms, 5 steps) to 1.9 min (79 atoms, 10 steps) on 16 vCPUs (AMD EPYC), summing to 5.2 min.", "r²SCAN+U single point (40 atoms, 16 k-points, spin-polarised): 13 s on 4 vCPUs (AMD EPYC).", "r²SCAN+U single point, 2 runs (spin-polarised): 8 s (40 atoms, 54 k-points) and 57 s (79 atoms, 3×3×3 k-mesh) on 16 vCPUs (AMD EPYC).", "Together these used 1.9 vCPU-hours.", "Its runs, timed or not, include those on the perfect crystal, but not any shared ones behind its element's energy."]}}